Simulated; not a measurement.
{"formula": "Cd2Fe3O8", "space_group": "C2", "property": "magnetic ground state among collinear orders", "method": {"name": "r²SCAN+U (U = 2.5 eV on Fe)", "program": "dft", "known_error": "On oxides and halides with a U in our tests, it told rightly whether a magnet has a net moment or is an antiferromagnet in 158 of 184, missed measured ordered moments by 0.3 μB on average, and gave an order to 10 of 11 that really have none. Its competing phases and elements may have used any of our builds. Put on one zero, their energies agreed within 0.13 meV per atom in nine of ten, but about one magnetic run in fifty ended in another state."}, "notes": ["The moments are spins alone, and a site's is that within a sphere whose radius is about 0.4 of its atom's shortest bond.", "A label such as Fe3 counts that element's sites, in the structure's order.", "In our tests on oxides, the gap in r²SCAN with a U missed measured ones by 0.5 eV on average, and was about as often too wide as too narrow.", "With a U, an order of the d orbitals can distort a crystal far more than it really does."], "caution": "Some of these results are doubtful; see the notes after them.", "structure": {"cell": {"a": 10.69, "b": 5.983, "c": 4.976, "beta": 108.67}, "sites": [["Cd", "4c", 0.2209, 0, 0.6589], ["Fe", "2a", 0, 0.2359, 0], ["Fe", "2a", 0, 0.7628, 0], ["Fe", "2b", 0, 0.5042, 0.5], ["O", "4c", 0.0965, 0.5153, 0.8928], ["O", "4c", 0.1043, 0.2868, 0.4072], ["O", "4c", 0.1078, 0.7144, 0.4098], ["O", "4c", 0.1103, 0.9851, 0.9644]], "relaxed_in": "r²SCAN+U (U = 2.5 eV on Fe)", "starting_structure": "a guess, made by putting other elements into another crystal's structure, and relaxing or resizing it with learned potentials"}, "values": {"magnetic_order": "ferrimagnetic", "kind_of_order_is_decided_in_this_method": false, "net_moment_μB_per_formula_unit": 2.0, "magnetisation_T": 0.15, "site_moments_μB": {"Fe3": 2.85, "Fe2": 3.29, "Fe1": -3.9, "O1": -0.11, "O4": -0.13, "O3": 0.08, "O2": -0.11}, "list_of_orders_from_another_structure_or_filling": [{"order": "spins opposed in all of the Fe–Fe pairs at 2.83 Å, all at 2.95 Å, none at 4.97 Å, half at 5.34 Å and half at 5.38 Å", "energy_meV_per_magnetic_atom": -17.1}, {"order": "spins opposed in all of the Fe–Fe pairs at 2.83 Å, none at 2.95 Å, none at 4.97 Å, half at 5.34 Å and half at 5.38 Å", "energy_meV_per_magnetic_atom": -12.6}, {"order": "spins opposed in all of the Fe–Fe pairs at 2.83 Å, half at 2.95 Å, all at 4.97 Å, half at 5.34 Å and none at 5.38 Å", "energy_meV_per_magnetic_atom": -10.0}, {"order": "spins opposed in all of the Fe–Fe pairs at 2.83 Å, half at 2.95 Å, all at 4.97 Å, half at 5.34 Å and all at 5.38 Å", "energy_meV_per_magnetic_atom": -7.2}, {"order": "parallel spins", "energy_meV_per_magnetic_atom": 0}, {"order": "the ground state's order (spins opposed in all of the Fe–Fe pairs at 2.83 Å, half at 2.95 Å, none at 4.97 Å, half at 5.34 Å and all at 5.38 Å)", "energy_meV_per_magnetic_atom": 3.7}]}, "ground_state": {"method": "r²SCAN+U", "program": "dft", "energy_above_hull_meV_per_atom": 86}, "notes_on_the_results": {"notes": ["By their coarse meshes of k-points, the list's energies can be several meV off.", "The runs in the list of orders had another structure, spin state or filling of the orbitals than the ground state, so their energies don't measure the coupling of its spins.", "The crystal's relaxation began in space group C2/m with 13 atoms in the primitive cell, and didn't keep that symmetry.", "The magnetic order is undecided, since most of the net moment is that of Fe spins, alone or in chains or layers, on which the other spins' couplings largely cancel, and no order was obtained that differs only in that these alternate. The values are for the one that ends lowest. Spins are opposed in all of the Fe1–Fe2 pairs at 2.83 Å and in none of the Fe2–Fe3 pairs at 2.93 Å.", "This is the lowest state found from 14 collinear starts. The list's distances and energies, per Fe, are from rougher runs with fewer k-points, on the structure to which parallel spins first relaxed. With the two compared states relaxed and with the full k-points, this state lies 36 meV per Fe below parallel spins. The order that is lowest in the list was relaxed too, and ended clearly higher. The list leaves out further states, from +1.0 up.", "This order ends lower than in the list, after a relaxation that shifts atoms by up to 0.09 Å.", "Parallel spins gain 25 meV per Fe by a distortion that changes the crystal's symmetry, to which an opposed order led, and the comparison allows for that.", "The electrons with a U may settle in several states, and this is the lowest that a search found in this cell. The orbitals with a U have less symmetry than the starting structure, and the atoms were free to follow."]}}